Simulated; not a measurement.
{"formula": "AuScSnSe3", "space_group": "Pnma", "property": "effective masses", "method": {"name": "r²SCAN+rVV10 without spin–orbit coupling or phonons, as the bare bands' conductivity masses, averaged over each edge's carriers at 300 K", "program": "The DFT code and BoltzTraP2 26.3.1", "known_error": "Our tests don't cover masses that fail their checks, or that are from a gap under 0.1 eV."}, "caution": "Some of these results are doubtful; see the notes after them.", "structure": {"cell": {"a": 9.933, "b": 3.944, "c": 14.988}, "sites": [["Au", "4c", 0.1865, 0.25, 0.1498], ["Sc", "4c", 0.161, 0.25, 0.4618], ["Sn", "4c", 0.0136, 0.25, 0.7978], ["Se", "4c", 0.1595, 0.25, 0.9893], ["Se", "4c", 0.2894, 0.25, 0.2972], ["Se", "4c", 0.5028, 0.25, 0.8924]], "relaxed_in": "r²SCAN+rVV10", "starting_structure": "a calculated one from the Open Quantum Materials Database"}, "values": {"electron_mass_mₑ": null, "hole_mass_mₑ": null}, "ground_state": {"method": "r²SCAN+rVV10", "program": "dft", "energy_above_hull_meV_per_atom": 46, "magnetic_order": "none"}, "notes_on_the_results": {"notes": ["Carrier masses, by BoltzTraP2 on the DFT code's bands in r²SCAN+rVV10 without spin–orbit coupling, whose gap is 0.08 eV. They are averaged over the carriers in all of a band edge's valleys at 300 K, with one relaxation time. Below, k is in the reciprocal axes of the conventional cell. The figures in these notes are only a guide, and aren't given as values.", "Electrons, whose edge lies at a point near k = (0, 0.45, 0): 0.26 mₑ along a, 0.36 along b and 1.64 along c, with a harmonic mean of 0.41. Their density-of-states mass, with all bands and valleys, is 0.88 mₑ. At the edge's own wavevector, the next band lies 0.26 eV higher. Among the states within 0.1 eV of the edge, that vertical distance falls to zero.", "Holes, whose edge lies at a point near k = (0.11, 0, 0.04): 0.37 mₑ along a, 0.88 along b and 1.70 along c, with a harmonic mean of 0.68. Their density-of-states mass, with all bands and valleys, is 1.24 mₑ. At the edge's own wavevector, the next band lies 0.34 eV lower. Among the states within 0.1 eV of the edge, that vertical distance falls to zero.", "With a gap under 0.1 eV the masses are unsure, since a slight error in the levels could close it, or change a light mass greatly.", "The remaining notes are on the crystal's structure and ground state.", "In r²SCAN+rVV10, a gap as narrow as this crystal's is often half the real one, or less."]}, "run_times": {"this_property": ["r²SCAN+rVV10 single point with band energies, 7 runs (24 atoms, 48 k-points): from 8 s (bands at 2 k-points) to 2.8 min (bands at 320 k-points) on 16 vCPUs, summing to 9.1 min.", "BoltzTraP2, band interpolation and Boltzmann transport (24 atoms, 6 bands, 630 irreducible k-points): 13 s on 4 vCPUs (AMD EPYC).", "Together these used 2.4 vCPU-hours."]}}